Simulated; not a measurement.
{"formula": "Ag3BiSe4", "space_group": "C2/m", "property": "relaxed structure and formation energy", "method": {"name": "r²SCAN", "program": "dft", "known_error": "On compounds other than oxides and halides in our tests, it missed measured formation enthalpies by 0.06 eV per atom and volumes by 1.6% on average. Its competing phases and elements may have used any of our builds. Put on one zero, their energies agreed within 0.13 meV per atom in nine of ten, but about one magnetic run in fifty ended in another state."}, "notes": ["A learned potential took the relaxation's first steps, and DFT finished it. No distortion of lower symmetry was looked for, except any that an order of spins or orbitals brings, so the crystal may be unstable against one.", "The values with spin–orbit coupling rest on a further run, with no atom moved. All the others leave it out. In our tests on four compounds of Pb, formation energies lay 0.12 eV per atom below measured enthalpies on average without the coupling, and 0.03 below with it.", "The hull is built from a list of measured and predicted phases of these elements, in the same method. Most of those were relaxed by a learned potential and then loosely by DFT, which in a few left the potential's cell as it was.", "In our tests the cohesive energies of 22 transition metals missed by 0.4 eV per atom on average, and a compound carries its elements' errors in proportion.", "Without spin–orbit coupling, which lowers free atoms of Tl, Pb, Bi and Po, the cohesive energy is too high.", "The states at the Fermi level are averaged over about 0.1 eV.", "A label such as Ag1 counts that element's sites, in the structure's order.", "The formation energy is relative to fcc Ag, rhombohedral Bi and trigonal Se."], "structure": {"cell": {"a": 11.032, "b": 8.069, "c": 4.183, "beta": 90.65}, "sites": [["Ag", "2a", 0, 0, 0], ["Ag", "4f", 0.25, 0.25, 0.5], ["Bi", "2b", 0, 0.5, 0], ["Se", "4h", 0, 0.2435, 0.5], ["Se", "4i", 0.24, 0, 0.8864]], "relaxed_in": "r²SCAN", "before_relaxation": {"source": "a calculated one from the Alexandria database", "space_group": "C2/m", "cell": {"a": 11.088, "b": 8.132, "c": 4.242, "beta": 90.91}, "sites": [["Ag", "2a", 0, 0, 0], ["Ag", "4f", 0.25, 0.25, 0.5], ["Bi", "2b", 0, 0.5, 0], ["Se", "4h", 0, 0.2444, 0.5], ["Se", "4i", 0.2389, 0, 0.8795]]}}, "values": {"formation_energy_eV_per_atom": -0.189, "energy_above_hull_meV_per_atom": 28, "cohesive_energy_eV_per_atom": 2.81, "band_gap_eV": 0.0, "states_at_fermi_level_per_eV_per_atom": 0.36, "unenhanced_sommerfeld_coefficient_mJ_per_K2_per_mol_of_atoms": 0.84, "density_g_per_cm3": 7.57, "volume_Å3_per_atom": 23.27, "magnetic_order": "none", "formation_energy_with_spin_orbit_eV_per_atom": -0.157, "band_gap_with_spin_orbit_eV": 0.0, "states_at_fermi_level_with_spin_orbit_per_eV_per_atom": 0.36, "dimensions_of_bonding": 3, "is_polar": false, "nearest_neighbours_Å": {"Ag–Se": 2.59, "Bi–Se": 2.9}, "neighbours": {"Ag1": "6 Se (2 at 2.70 and 4 at 2.87 Å) [AgSe₆ octahedron, angles 82 to 98°]", "Ag2": "6 Se (2 at 2.59, 2 at 2.76 and 2 at 3.27 Å) [AgSe₆ octahedron, uneven bonds, angles 86 to 94°]", "Bi": "6 Se (2 at 2.90 and 4 at 2.94 Å) [BiSe₆ octahedron, angles 84 to 96°]", "Se1": "4 Ag (2 at 2.76 and 2 at 2.87 Å) and 2 Bi at 2.94 Å", "Se2": "5 Ag (2 at 2.59, 1 at 2.70 and 2 at 3.27 Å) and 1 Bi at 2.90 Å"}, "shortest_distances_of_other_pairs_Å": {"Ag–Ag": 3.99, "Ag–Bi": 3.99}, "lowest_mixture_of_other_formulas": [{"formula": "AgBiSe2", "space_group": "R-3m", "share_of_atoms": 0.5, "formation_energy_eV_per_atom": -0.322, "structure_is_from": "the Materials Project"}, {"formula": "AgSe2", "space_group": "Pnnm", "share_of_atoms": 0.25, "formation_energy_eV_per_atom": -0.088, "structure_is_by_analogy": true}, {"formula": "Ag2Se", "space_group": "P2_12_12_1", "share_of_atoms": 0.25, "formation_energy_eV_per_atom": -0.132, "structure_is_from": "the Materials Project"}], "energy_above_that_mixture_meV_per_atom": 28}, "notes_on_the_results": {"notes": ["Through its 6 Se, Ag1 shares edges with 10 Ag and 2 Bi, and corners with 6 Bi. Through its 6 Se, Ag2 shares edges with 8 Ag and 4 Bi, and corners with 6 Ag (Ag–Se–Ag 166 to 178°). Through its 6 Se, Bi shares edges with 10 Ag and 2 Bi, and corners with 6 Ag.", "Learned potentials relaxed some other structures of this formula and put them higher, and DFT didn't calculate them. The nearest is in space group Pmn2_1, and is estimated to lie about 85 meV per atom higher.", "The relaxed crystal is itself among the listed phases, one from Alexandria.", "No lower state came from starting with parallel or opposed spins."]}, "run_times": {"relaxation_and_ground_state": ["The learned potential PET-MAD, first guess at the structure, which DFT may not use (8 atoms): 9 s on 4 vCPUs (Intel Xeon).", "r²SCAN single point, 13 runs: from 14 s (8 atoms, 216 k-points, light settings) to 58 s (16 atoms, 108 k-points, spin-polarised, light settings) on 4 vCPUs, summing to 6.9 min.", "r²SCAN single point (16 atoms, 112 k-points, spin-polarised, light settings): 22 s on 16 vCPUs (Intel Xeon).", "r²SCAN relaxation (8 atoms, 224 k-points, 5 steps): 37 s on 4 vCPUs (Intel Xeon 6975P-C).", "r²SCAN single point with band energies (8 atoms, 240 k-points, bands at 322 k-points): 40 s on 4 vCPUs (Intel Xeon 6975P-C).", "r²SCAN single point with density of states (8 atoms, 135 k-points, 1,080-point k-mesh for the density of states): 50 s on 4 vCPUs (Intel Xeon Platinum 8488C).", "r²SCAN+SOC single point with density of states (8 atoms, 135 k-points, 1,080-point k-mesh for the density of states): 2.9 min on 16 vCPUs (Intel Xeon).", "Together these used 89 vCPU-minutes."]}}